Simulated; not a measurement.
{"formula": "Zn3P2S8", "space_group": "P-4n2", "property": "an insulator's quasiparticle gap, as photoemission measures it", "method": {"name": "a repeat of G₀W₀, starting from the crystal as relaxed in r²SCAN", "program": "VASP 6.6.1", "settings": {"start": "r²SCAN"}, "as_run": ["G₀W₀ was repeated only on a coarser k-mesh and with the smaller bases, with no estimate of the repeat's own error. The corrections for finer meshes and for the largest basis are our DFT code's in both results, and are unchecked."], "by_quantity": ["band gap, least direct gap: G₀W₀ from r²SCAN"], "the_first_calculation_in_general": "One step of many-body perturbation theory corrects a starting functional's band edges for screened exchange and correlation. Excitons, phonons and spin–orbit coupling, which usually lower absorption edges, are left out. Started from r²SCAN it averaged 0.1 eV above 24 simple solids' measured gaps, and started from HSE06 0.3, scattering by 0.2. From r²SCAN, shallow filled d levels left gaps too narrow, by 1.4 eV in CuCl and 0.5 in ZnO, probably partly because our basis is incomplete. Our DFT code calculates the quasiparticle levels. Our own scripts extrapolate them in plane waves and k-points, interpolate the corrections onto the crystal's denser bands, and for heavy atoms may estimate spin–orbit coupling from its effect in r²SCAN."}, "notes": ["VASP repeated G₀W₀ from r²SCAN on the ground state's structure, with its own PAW files, on 1 k-point. VASP also repeated the runs that extrapolate the basis, up to a cutoff of 165 eV in the screening, on a coarse mesh. The corrections for finer meshes and higher cutoffs are our DFT code's."], "caution": "Some of these results are doubtful; see the notes after them.", "structure": {"cell": {"a": 7.833, "c": 9.096}, "sites": [["Zn", "2a", 0, 0, 0], ["Zn", "4h", 0, 0.5, 0.0154], ["P", "4f", 0.2423, 0.2577, 0.25], ["S", "8i", 0.0235, 0.7485, 0.8622], ["S", "8i", 0.0312, 0.237, 0.3749]], "relaxed_in": "r²SCAN", "starting_structure": "a measured one from the Crystallography Open Database"}, "values": {"band_gap_by_G₀W₀_from_r²SCAN_in_eV": 4.13, "least_direct_gap_by_G₀W₀_from_r²SCAN_in_eV": 4.13, "excess_of_the_least_direct_gap_over_the_band_gap_by_G₀W₀_from_r²SCAN_in_eV": 0}, "notes_on_the_results": {"notes": ["Band gap by G₀W₀: 4.13 eV with VASP's runs in place of those of our DFT code, against 4.12 from our DFT code alone.", "G₀W₀ was repeated only on a coarser k-mesh and with the smaller bases, with no estimate of the repeat's own error. The corrections for finer meshes and for the largest basis are our DFT code's in both results, and are unchecked."]}, "run_times": {"this_calculation": ["VASP, G₀W₀@r²SCAN quasiparticle energies with their ground state (26 atoms, 1 k-point, 1,392 bands, 100 eV screening cutoff): 17 min on 16 vCPUs (AMD EPYC).", "VASP, G₀W₀@r²SCAN quasiparticle energies with their ground state, 2 runs (26 atoms, 1 k-point): 17 min (1,500 bands, 105 eV screening cutoff) and 88 min (2,820 bands, 165 eV screening cutoff) on 60 vCPUs.", "Together these used 109 vCPU-hours."]}}